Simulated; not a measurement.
{"formula": "CaMg3Cu", "space_group": "Cmmm", "property": "optical response and colour of a metal", "method": {"name": "r²SCAN", "program": "dft", "known_error": "In our tests on 21 metals, its reflectance near 633 nm missed the measured one by 4 percentage points in the median, but by 19 to 28 in copper, TiN and AuAl₂, and in an earlier test by 38 in VN."}, "notes": ["The spectrum is that of independent particles, without local fields or spin–orbit coupling. The free electrons' damping isn't calculated, but taken as 0.1 eV. The transitions between bands are smeared by 0.1 eV, and their lifetimes, which would smooth peaks and dips, are left out.", "A reflectance is a flat surface's at normal incidence, and the colour is that of its mirror reflection in daylight. They and ε are means over polarisations. The film is free-standing and has that mean ε, and the sunlight is AM1.5G. The sphere is far smaller than the wavelength, and a value for a range is a mean over photon energy.", "r²SCAN puts the filled d bands of Cu too high, so any transitions from them begin too low, in a true metal by some tenths of an eV.", "The lowest plasmon is taken as the first energy at which ε₁ rises through zero with an ε₂ under 2, or under 5 if that zero is sharp. The strongest peak of energy loss can lie far higher. Over 8 eV ε₁ often grazes zero, so the plasmon can be many eV wide, and another zero could have counted. Its energy hasn't been tested against measurement."], "structure": {"cell": {"a": 8.552, "b": 12.638, "c": 4.254}, "sites": [["Ca", "4i", 0, 0.2919, 0], ["Mg", "2a", 0, 0, 0], ["Mg", "2c", 0.5, 0, 0.5], ["Mg", "8q", 0.1961, 0.1233, 0.5], ["Cu", "4g", 0.3127, 0, 0]], "relaxed_in": "r²SCAN", "starting_structure": "a calculated one from the Alexandria database"}, "values": {"unscreened_plasma_energy_of_free_electrons_eV": 5.29, "least_unscreened_plasma_energy_over_polarisations_eV": 4.23, "polarisation_of_plasmon_and_onset": "along c", "lowest_plasmon_eV": 10.61, "interband_onset_eV": null, "reflectance_percent": {"450 nm": 76, "550 nm": 79, "633 nm": 81, "650 nm": 81}, "permittivity_at_633_nm": {"ε1": -19, "ε2": 11}, "interband_ε2": {"0.5 eV": 86, "0.75 eV": 50, "1 eV": 32, "1.25 eV": 31, "1.5 eV": 25, "2 eV": 10, "3 eV": 3.8, "5 eV": 2.6}, "plasmonic_quality_−ε1/ε2_at_633_nm": 1.7, "colour_CIELAB": {"L*": 91, "a*": 0, "b*": 2, "C*": 2}, "sunlight_absorbed_by_an_opaque_piece_percent": 21, "daylight_through_a_10_nm_film_percent": 34, "width_of_hyperbolic_range_eV": 0.0, "absorption_of_a_small_sphere_in_water_um2_per_um3": {"400 to 700 nm": 20, "700 to 1350 nm": 3.0}, "mean_interband_ε2_from_800_to_2500_nm": 41}, "ground_state": {"method": "r²SCAN", "program": "dft", "energy_above_hull_meV_per_atom": 28, "magnetic_order": "none"}, "notes_on_the_results": {"notes": ["The free electrons' plasma energy is 5.29 eV (5.6 along a, 4.2 along b and 5.9 along c). The plasmon is given for light polarised along c, where the crystal conducts best. With the transitions between bands, the lowest plasmon lies at 10.61 eV, where that polarisation's ε₁ rises through zero and ε₂, with the free electrons' part, is 0.33.", "For light polarised along c, the ε₂ of the transitions between bands is already over 1 at 0.3 eV, the lowest energy that is looked at, so no onset is given. A clear window, in which it stays under 1 just above the plasmon, is looked for only where the plasmon lies under 5 eV.", "At 633 nm, depending on the polarisation, it reflects 80% along a, 79% along b and 83% along c, a contrast of 4 points.", "The absorption of a small sphere of it in water has no strong, clear peak between 0.5 and 5 eV, but rises to 188 μm² per μm³ by 5 eV. The sphere's plasmon needs ε₁ near −3.5 and a small ε₂."]}, "run_times": {"this_property": ["r²SCAN single point with independent-particle optics (10 atoms, 250 k-points, 137 bands, k·p interpolation between the k-points): 2.3 min on 4 vCPUs (AMD EPYC)."]}}